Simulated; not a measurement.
{"formula": "C4H4CaO6", "space_group": "C2/c", "property": "point defect", "of": {"defect": "C vacancy", "site": ["C", "8f", 0.1656, 0.1863, 0.7763]}, "method": {"name": "r²SCAN+rVV10 supercell at one k-point, searched from several starting structures in PBEsol, corrected for its size, and set against HSE06's band edges", "program": "VASP 6.6.1, with our DFT code for the band edges and the permittivity, and pydefect 0.10.1 for the correction"}, "notes": ["The remaining notes are on the crystal's structure and ground state.", "The gap in r²SCAN+rVV10 is typically 20 to 30% too narrow, by our tests."], "caution": "Some of these results are doubtful; see the notes after them.", "structure": {"cell": {"a": 17.462, "b": 7.839, "c": 9.404, "beta": 121.6}, "sites": [["Ca", "8f", 0.1249, 0.2308, 0.2989], ["H", "8f", 0.0745, 0.4044, 0.8511], ["H", "8f", 0.1313, 0.1044, 0.9347], ["H", "8f", 0.1549, 0.4186, 0.6509], ["H", "8f", 0.2298, 0.2237, 0.8866], ["C", "8f", 0.0262, 0.305, 0.5317], ["C", "8f", 0.1146, 0.351, 0.6906], ["C", "8f", 0.1656, 0.1863, 0.7763], ["C", "8f", 0.1886, 0.088, 0.6638], ["O", "8f", 0.0329, 0.2305, 0.419], ["O", "8f", 0.0482, 0.3393, 0.9859], ["O", "8f", 0.1048, 0.4605, 0.7988], ["O", "8f", 0.1152, 0.0805, 0.8193], ["O", "8f", 0.1695, 0.0676, 0.1419], ["O", "8f", 0.2261, 0.1683, 0.5999]], "relaxed_in": "r²SCAN+rVV10", "starting_structure": "a measured one from the Crystallography Open Database"}, "values": {"host_band_gap_eV": 6.31, "stable_charges": [2, 0], "further_charges_may_be_stable": true, "transition_levels": [{"charges": "+2/0", "above_valence_band_eV": 1.44, "below_conduction_band_eV": 4.87}], "formation_energy_with_fermi_level_at_valence_band_top_eV": {"+2": -2.45, "+1": -0.23, "0": 0.43}, "formation_energy_with_fermi_level_in_mid_gap_eV": 0.43, "growth_for_these_energies": {"chemical_potentials_from_elements_at_0_K_eV": {"C": 0.0}, "in_equilibrium_with": ["the phases into which the crystal would decompose, in its place", "elemental C", "solid CO₂ from the Materials Project", "solid CaCO₃ from the Materials Project", "solid CaCO₃·6H₂O from the Materials Project"]}}, "ground_state": {"method": "r²SCAN+rVV10", "program": "our DFT code", "energy_above_hull_meV_per_atom": 133, "magnetic_order": "none"}, "notes_on_the_results": {"notes": ["Charges from +2 to −2 were calculated, in a supercell of 120 atoms whose images lie 9.6 Å apart. There, at one mean-value k-point, away from Γ, VASP relaxed eleven defect structures with PBEsol, and then, with r²SCAN+rVV10, the best at each charge that the defect held. A relaxation stops, often at its first step in the second functional, once it is predicted to gain under 4 meV more in the first or 8 meV in the second, and that gain is counted. One that runs out of steps may have up to 50 meV left. The size correction (after Kumagai and Oba) uses a static permittivity of 4.7 to 5.5 by axis. Of two sites it is on the one that is lowest at a charge of 0, by 3.30 eV in PBEsol. Its other charges were started only there, and on another site its levels may differ. Of the four sites that C has, only three were calculated.", "Aligned by the mean electrostatic potential, HSE06's valence-band top lies 0.79 eV below r²SCAN+rVV10's, and its conduction-band bottom 0.56 eV above r²SCAN+rVV10's, whose gap is 4.96 eV with the supercell's settings. Unless it is said below, a deep level stays put while those edges move, so its depth changes by that edge's shift.", "The level (+2/0) takes more than one electron at once (negative U), and there the charge +1 lies 0.77 eV higher.", "At a charge of 0, one H atom nearby moves 1.4 Å, and then has 1 C at 1.11 Å, while one other H atom moves 0.9 Å towards the site, and 4 atoms have between them formed 1 C–H bond of 1.11 Å and 1 C–O bond of 1.42 Å. At a charge of +2, one H atom nearby moves 1.0 Å, and then has 1 O at 0.97 Å, while 2 other H atoms move 0.7 to 0.9 Å away from the site, and 4 atoms have between them formed 2 H–O bonds of 0.97 to 1.00 Å. At a charge of −2, one H atom nearby moves 1.2 Å, and then has 1 C at 1.10 Å, while one other H atom moves 0.6 Å towards the site.", "By these energies the crystal can't form from H₂ and O₂ at 1000 K and 1 bar (−0.71 eV for H and −1.10 eV for O), so, of the growths that its competing phases allow, the one that needs the least of those gases is taken, whether or not it is the best. These energies put the crystal 133 meV per atom above its competing phases of other formulas, so it is taken as level with them, which narrows the chemical potentials' range or fixes them.", "The following capture's numbers are only for information, and aren't settled, since the energy of one of its two charges isn't. At a charge of −2 the defect can capture a hole from the valence-band top, which frees 5.04 eV. The atoms then move, by 3.5 amu^½ Å in mass-weighted distance, and give 1.37 eV to phonons, so the emission peaks at 3.67 eV. Of that relaxation, 0.30 eV is the correction for the cell's size, mostly for the ions' polarisation beyond it. The motion and its forces are only those within the cell. By the forces that set off that motion, the phonons' mean energy is 125 meV, and so the Huang–Rhys factor is 11. That makes the band 0.97 eV wide at half its height in the cold, and 0.98 eV at 300 K. The two states' parabolas cross 2.5 eV up, which is the classical barrier to capture without light. Any error in HSE06's gap passes into these energies. This capture is at the level (−1/−2), 5.04 eV above the valence-band top and 1.27 eV below the conduction-band bottom. That isn't among the levels above, since the state at a charge of −1 misses being stable by 0.17 eV where it comes nearest. In that state, with one unpaired electron and 52% of the atoms' spin on one C, one H atom nearby moves 1.4 Å, and then has 1 C at 1.10 Å.", "It didn't settle on every site, so a lower one may have been missed.", "At a charge of −2, but for the move of the conduction-band bottom to HSE06's, electrons are bound hardly more deeply than in the perfect crystal, if at all, and may lie on the host. So that charge isn't counted. Whether a charge more negative than 0 is stable isn't known, since that turns on an energy that this method can't give.", "These numbers aren't settled, and are only for information. With the Fermi level at the valence-band top, the formation energy came out at 5.82 eV at a charge of −1 and 10.85 eV at −2. Counted from the valence-band top, the runs put the level (0/−2) at 5.21 eV.", "With the Fermi level less than 1.22 eV above the valence-band top its energy is below zero, so it would form until it had pushed the Fermi level back. No growth is in equilibrium with so unstable a crystal. Its own atoms' chemical potentials are on average 0.13 eV higher than those that are used, and one element's may be many times that, which would shift the formation energies, but not the levels.", "Only the nearest neighbours are listed, so longer bonds may be left out. HSE06 often makes so wide a gap too narrow, by a few tenths of an eV or, in the widest, by over 2 eV, so levels may lie further from one edge or both than is given, and one just inside the true gap may be missed. The edges' error also passes into the formation energies of charged states, and of those with a shallow or localised carrier."], "on_the_method": {"known_error": "This sort of defect wasn't checked systematically, but donors' levels deeper than 0.1 eV were 0.4 eV from measured ones on average, and anion vacancies' 0.6 eV; formation energies were 0.5 eV off for Schottky and Frenkel pairs, nearly all in halides, and a like calculation of neutral oxygen vacancies was 0.8 eV off."}}, "run_times": {"this_property": ["Our DFT code, r²SCAN single point, 2 runs (60 atoms): 9 s (24 k-points) and 16 s (72 k-points) on 16 vCPUs (AMD EPYC).", "Our DFT code, r²SCAN single point with band energies, 4 runs (60 atoms): from 12 s (24 k-points, bands at 15 k-points) to 33 s (24 k-points, bands at 64 k-points) on 16 vCPUs, summing to 75 s.", "Our DFT code, HSE06 single point (60 atoms, 16 k-points): 1.9 min on 16 vCPUs (AMD EPYC).", "Our DFT code, r²SCAN DFPT Γ-point phonons, permittivity and Born charges with their ground state (60 atoms, 24 k-points, further k-points of its own for the field's response): 5.1 min on 16 vCPUs (Intel Xeon).", "pydefect, finite-size charge corrections, 14 runs: 2 to 3 s each on 4 vCPUs, summing to 32 s.", "Its runs, timed or not, include those on the perfect crystal, and any on an element, but not those behind its hull of competing phases."]}}